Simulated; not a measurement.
{"formula": "Cu2SnF8", "space_group": "C2/m", "property": "Bader charges", "method": {"name": "r²SCAN+U (U = 3 eV on Cu), with Bader's analysis of the density", "program": "our DFT code", "known_error": "In our tests on over 100 crystals, our DFT code's and VASP's mean charges of an element differed by 0.01 e in the median, and by about 0.3 e at most, in perchlorates, where our DFT code's match a calculation with all the electrons."}, "notes": ["A Bader charge is not an oxidation state: in a salt it's usually smaller, and in an alloy it also counts how the atoms share the space.", "Our own script averages the atoms' charges, and gives any maximum of the density on a bond between two like atoms of a non-metal or metalloid to those atoms.", "The values leave out spin–orbit coupling.", "The remaining notes are on the crystal's structure and ground state.", "In our tests on five chlorides and bromides, the gap in r²SCAN with a U was up to 1.5 eV too narrow. We have tested no fluoride, whose gap may be several eV too narrow.", "r²SCAN+U can choose the wrong magnetic order, or give one to a crystal that really has none."], "values": {"mean_charges_e": {"Cu": 1.48, "Sn": 2.87, "F": -0.73}, "mean_basin_volumes_Å3": {"Cu": 9.1, "Sn": 9.2, "F": 13.6}}, "structure": {"cell": {"a": 8.889, "b": 6.815, "c": 4.511, "beta": 92.41}, "sites": [["Cu", "4i", 0.3837, 0, 0.7396], ["Sn", "2a", 0, 0, 0], ["F", "4i", 0.17, 0, 0.7282], ["F", "4i", 0.4075, 0, 0.2514], ["F", "8j", 0.1093, 0.2045, 0.2298]], "relaxed_in": "r²SCAN+U (U = 3 eV on Cu)", "starting_structure": "a calculated one from the Alexandria database"}, "ground_state": {"method": "r²SCAN+U", "program": "our DFT code", "energy_above_hull_meV_per_atom": 47, "magnetic_order": "antiferromagnetic"}, "run_times": {"this_property": ["Our DFT code, r²SCAN+U single point with Bader charges (22 atoms, 144 k-points, spin-polarised): 34 s on 16 vCPUs (AMD EPYC)."]}}